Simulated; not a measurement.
{"formula": "Ge8Se7S", "space_group": "P-1", "property": "core-level binding energy in X-ray photoemission", "of": {"line": "Ge 3d5/2"}, "method": {"name": "HSE06 without the valence electrons' spin–orbit coupling, with a core electron taken out of one atom in a supercell of 64 atoms, and the valence electrons relaxed (ΔSCF)", "program": "dft", "known_error": "In our tests without moments, this calculation in HSE06 put 15 measured lines of elements past Ti too low by 0.4 to 2.8 eV, so only differences between one element's crystals should be set against measurements."}, "notes": ["The hole leaves the supercell charged. The DFT code adds 0.14 eV for its periodic images, with the electrons' permittivity of 12.0 to 13.1 that it gives in r²SCAN.", "Counted from the valence band's top, an energy tells as much of that top as of the atom's charge, and a spectrum that is counted from the Fermi level would lie higher.", "The sites of Ge are numbered as the structure lists them, and a value without a site is the mean over its atoms.", "The energies are the calculation's own, with no measured line to set their scale. In the supercell, the DFT code's search for a lower state of the electrons was off. Satellites, vibrations and surfaces are left out."], "caution": "The crystal's structure or ground state is in some doubt; see the notes after the results.", "structure": {"cell": {"a": 8.805, "b": 8.805, "c": 11.539, "alpha": 73.81, "beta": 73.65, "gamma": 62.17}, "sites": [["Ge", "2i", 0.088, 0.2162, 0.1227], ["Ge", "2i", 0.0898, 0.4721, 0.6256], ["Ge", "2i", 0.1533, 0.0244, 0.8768], ["Ge", "2i", 0.1587, 0.7781, 0.3762], ["Ge", "2i", 0.3332, 0.7267, 0.6297], ["Ge", "2i", 0.3495, 0.4641, 0.1214], ["Ge", "2i", 0.4004, 0.2845, 0.8785], ["Ge", "2i", 0.409, 0.0274, 0.3754], ["Se", "2i", 0.0305, 0.5211, 0.1459], ["Se", "2i", 0.1023, 0.0964, 0.3512], ["Se", "2i", 0.1471, 0.1537, 0.6481], ["Se", "2i", 0.2808, 0.7701, 0.1469], ["Se", "2i", 0.358, 0.3437, 0.3496], ["Se", "2i", 0.3936, 0.4076, 0.6505], ["Se", "2i", 0.4698, 0.9778, 0.8529], ["S", "2i", 0.2156, 0.7361, 0.8467]], "relaxed_in": "r²SCAN+rVV10", "starting_structure": "an ordered model of a disordered alloy, made by putting other elements into a structure from the Materials Project or the Crystallography Open Database and relaxing it with the learned potential PET-OMat"}, "values": {"binding_energy_from_the_valence_band_top_eV": 29.25, "binding_energy_from_the_valence_band_top_by_site_eV": {"Ge1": 29.31, "Ge2": 29.23, "Ge3": 29.3, "Ge4": 29.22, "Ge5": 29.28, "Ge6": 29.23, "Ge7": 29.23, "Ge8": 29.22}, "counted_from": "the valence band's top"}, "ground_state": {"method": "r²SCAN+rVV10", "program": "dft", "energy_above_hull_meV_per_atom": 30, "magnetic_order": "none"}, "notes_on_the_results": {"notes": ["The same calculation in plain r²SCAN gives a mean of 30.17 eV. Part of that difference is the core's own, and alike in all of the element's crystals.", "The remaining notes are on the crystal's structure and ground state.", "At its size, the gap in r²SCAN+rVV10 is typically 20 to 40% too narrow, by our tests, and can be under half the real one."]}, "run_times": {"this_property": ["HSE06 single point (32 atoms, 16 k-points): 99 s on 16 vCPUs (AMD EPYC).", "r²SCAN DFPT permittivity and Born charges with their ground state (32 atoms, 48 k-points, 100-point k-mesh for the density and further k-points of its own for the field's response): 10 min on 32 vCPUs (AMD EPYC).", "pydefect, image-charge correction: 2 s on 4 vCPUs (Intel Xeon).", "HSE06 ΔSCF core-level binding energy from a ground state and a spin-polarised core-hole run, 8 runs (64 atoms, 8 k-points): 1.9 to 2.7 h each on 32 vCPUs (Intel Xeon), summing to 18 h.", "r²SCAN+rVV10 single point (32 atoms, 16 k-points): 13 s on 16 vCPUs (AMD EPYC).", "r²SCAN single point (32 atoms, 16 k-points): 14 s on 16 vCPUs (AMD EPYC).", "r²SCAN ΔSCF core-level binding energy from a ground state and a spin-polarised core-hole run, 8 runs (64 atoms, 8 k-points): 4.1 to 6.3 min each on 16 vCPUs (AMD EPYC), summing to 41 min.", "Together these used 604 vCPU-hours."]}}